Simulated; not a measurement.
{"formula": "PaC2", "space_group": "I4/mmm", "property": "orbital make-up of the electronic states", "method": {"name": "r²SCAN, with Löwdin's projections of the states", "program": "our DFT code", "known_error": "In our tests on 61 crystals, our DFT code and VASP agreed within 0.05 eV on a centre and 1 point on a share nine times in ten, but another choice of orbitals often changes a share by 10 to 60% of itself, and typically moves a centre by 0.1 eV, or by 0.3 for an early metal's d and 0.7 for a metal's p."}, "notes": ["Our DFT code projects the states on free atoms' orbitals, made orthogonal by Löwdin's method, and our own script averages over energy, so counts and shares are approximate.", "A shell's centre is the mean energy of the middle 80% of its filled states, over all its element's atoms, and its marks are the means around their 10% and 90% points. Its count includes its share of the bonds, so a formally empty shell has one too.", "Energies are from the Fermi level, and states are counted down to −12 eV, or −17 for Pa 6d and C 2p. A shell may have gaps between its marks, so its centre is a mean and needn't be a level. Weight in a distant band can pull a mark far out, and the centre too.", "In reality the 5f states of Pa are much changed by spin–orbit coupling and by correlation, which are left out, so their figures are only a rough guide.", "Densities of states are of both spins, and are converged to about 5%, except beside narrow peaks and in dips. Those at the Fermi level are averaged over about 0.1 eV, so beside a steep edge they take in its tail.", "The rest of the states lies in shells that aren't named, such as most elements' outer s, or in no orbital, as between the atoms. Most metals' empty p shells aren't projected on, so their neighbours' counts and shares take in part of that weight.", "The d shell of Pa is wide enough to take in part of the neighbours' states, so its weight in the filled states and at the Fermi level can be too high.", "The remaining notes are on the crystal's structure and ground state.", "A real form can lie above another if it is made at high pressure or temperature. DFT can also misrank two forms, as r²SCAN puts rutile above anatase, and hcp Co above bcc.", "Few compounds of Pa have been made, so a missing competing phase is likelier than usual.", "DFT can miss strong correlation in the 5f bands of protactinium, so the real states at the Fermi level may be quite different."], "caution": "The crystal's structure or ground state is in some doubt; see the notes after the results.", "structure": {"cell": {"a": 3.623, "c": 6.096}, "sites": [["Pa", "2a", 0, 0, 0], ["C", "4e", 0, 0, 0.3884]], "relaxed_in": "r²SCAN", "starting_structure": "a calculated one from the Materials Project"}, "values": {"filled_shells": {"Pa 6d": {"electrons_per_atom": 2.5, "centre_eV": -4.18, "lower_mark_eV": -10.3, "upper_mark_eV": -0.7}, "Pa 5f": {"electrons_per_atom": 1.6, "centre_eV": -1.54, "lower_mark_eV": -5.0, "upper_mark_eV": -0.1}, "C 2p": {"electrons_per_atom": 2.9, "centre_eV": -4.31, "lower_mark_eV": -9.5, "upper_mark_eV": -1.4}}, "states_at_the_fermi_level_per_eV_per_atom": 0.79, "mean_states_per_eV_per_atom_in_ranges_from_the_fermi_level": {"−1.5 to 0 eV": 0.48, "−0.3 to 0 eV": 0.77, "0 to 0.3 eV": 0.7, "0 to 1.5 eV": 0.94}, "shares_at_the_fermi_level_percent": {"Pa 5f": 58, "C 2p": 25, "Pa 6d": 16, "the rest": 1}, "states_at_the_fermi_level_per_eV_per_atom_of_its_element": {"Pa 6d": 0.38, "Pa 5f": 1.39, "C 2p": 0.29}}, "ground_state": {"method": "r²SCAN", "program": "our DFT code", "energy_above_hull_meV_per_atom": 17, "magnetic_order": "none"}, "notes_on_the_results": {"notes": ["Within 1.5 eV of the Fermi level the density of states, per eV and atom and averaged over about 0.1 eV, is highest (1.97) at the upper end of that range. Within 1.5 eV of the Fermi level it is lowest (0.28) at the lower end of that range.", "The remaining notes are on the crystal's structure and ground state.", "The crystal lies 17 meV per atom above another structure of this formula, one built by analogy with a form of ThC₂, in space group C2/c."]}, "run_times": {"this_property": ["Our DFT code, r²SCAN single point with density of states (3 atoms, 12×12×12 k-mesh, 21×21×21 k-mesh for the density of states): 15 s on 4 vCPUs (AMD EPYC)."]}}